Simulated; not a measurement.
{"formula": "Sc2In4O9", "space_group": "P-3c1", "property": "point defect", "of": {"defect": "Cr on Sc's site"}, "method": {"name": "r²SCAN supercell at one k-point, searched from several starting structures in PBEsol, corrected for its size, and set against HSE06's band edges", "program": "VASP 6.6.1, with our DFT code for the band edges and the permittivity, and pydefect 0.10.1 for the correction", "known_error": "Twenty-nine levels of Ti to Cu, nearly all in tetrahedral semiconductors, were 0.2 eV from measured ones on average, but both in gaps of over 3.5 eV were 0.8 too high; formation energies were 0.5 eV off for Schottky and Frenkel pairs, nearly all in halides, and a like calculation of neutral oxygen vacancies was 0.8 eV off."}, "notes": ["Charges from +3 to −1 were calculated, in a supercell of 120 atoms whose images lie 10.9 Å apart. There, at one mean-value k-point, away from Γ, VASP relaxed 28 defect structures with PBEsol, and then, with r²SCAN, the best at each charge that the defect held. A relaxation stops, often at its first step in the second functional, once it is predicted to gain under 4 meV more in the first or 8 meV in the second, and that gain is counted. One that runs out of steps may have up to 50 meV left. The size correction (after Kumagai and Oba) uses a static permittivity of 13.3 to 15.8 by axis.", "Only the nearest neighbours are listed, so longer bonds may be left out.", "The remaining notes are on the crystal's structure and ground state.", "The gap in r²SCAN is typically 20 to 30% too narrow, by our tests."], "caution": "Some of these results are doubtful; see the notes after them.", "values": {"stable_charges": null, "transition_levels": null, "formation_energy_with_fermi_level_at_valence_band_top_eV": null, "formation_energy_with_fermi_level_in_mid_gap_eV": null}, "structure": {"cell": {"a": 5.441, "c": 14.524}, "sites": [["Sc", "4c", 0, 0, 0.1448], ["In", "4d", "1/3", "2/3", 0.0233], ["In", "4d", "1/3", "2/3", 0.3096], ["O", "6f", 0.2903, 0, 0.25], ["O", "12g", 0.0359, 0.3604, 0.9161]], "relaxed_in": "r²SCAN", "starting_structure": "a calculated one from the Alexandria database"}, "ground_state": {"method": "r²SCAN", "program": "our DFT code", "energy_above_hull_meV_per_atom": 41, "magnetic_order": "none"}, "notes_on_the_results": {"notes": ["The band edges are HSE06's, by our DFT code, 4.0 eV apart. Aligned by the mean electrostatic potential, HSE06's valence-band top lies 0.71 eV below r²SCAN's, and its conduction-band bottom 0.23 eV above r²SCAN's, whose gap is 3.07 eV with the supercell's settings. Unless it is said below, a deep level stays put while those edges move, so its depth changes by that edge's shift.", "The defect's levels aren't settled, since at a charge of +3 and −1 a run didn't finish or didn't settle.", "The study goes on without counting those runs of the defect, so none of the numbers below is settled. That leaves no calculated state at a charge of −1, though one there may be stable. It may lie far lower, so any formation energy below may be far too high, and any charge beyond those that were calculated is a guess. As the Fermi level rises through the gap, the defect's charge goes from +3 to +2, then +1, then 0. (+3/+2) lies 0.87 eV above the valence-band top and 3.14 eV below the conduction-band bottom. (+2/+1) lies 1.22 eV above the valence-band top and 2.79 eV below the conduction-band bottom. (+1/0) lies 1.77 eV above the valence-band top and 2.24 eV below the conduction-band bottom.", "At a charge of +3, it has 6 O at 1.71 to 2.06 Å, where Sc had 6 O at 2.07 to 2.20 Å. At a charge of +2, with one unpaired electron and 81% of the atoms' spin on one Cr, it has 6 O at 1.71 to 2.07 Å, where Sc had 6 O at 2.07 to 2.20 Å. At a charge of +1, with two unpaired electrons and 92% of the atoms' spin on one Cr, it has 6 O at 1.88 to 2.04 Å, where Sc had 6 O at 2.07 to 2.20 Å. At a charge of 0, with three unpaired electrons and 96% of the atoms' spin on one Cr, it has 6 O at 2.01 to 2.06 Å, where Sc had 6 O at 2.07 to 2.20 Å.", "Formation energy, not settled: 0.21 eV with the Fermi level in mid-gap (−3.65 eV at the valence-band top and 0.21 eV at the conduction-band bottom), under the conditions of growth that favour the defect most, with chemical potentials, counted from the elements at 0 K, of −4.50 eV for Cr and −7.99 eV for Sc, in equilibrium with solid Sc₂O₃ from the Materials Project and solid Sc₃CrO₆ from Alexandria. Where the energy is below zero, the defect would form until it had moved the Fermi level. These energies put the crystal 41 meV per atom above its competing phases of other formulas, so it is taken as level with them, which narrows the chemical potentials' range or fixes them.", "At a charge of +1 the defect can capture an electron from the conduction-band bottom, which frees 2.24 eV. Its luminescence isn't settled, since its levels aren't, so these numbers are only for information. The atoms then move, by 1.5 amu^½ Å in mass-weighted distance, and give 0.87 eV to phonons, so the emission peaks at 1.37 eV. Of that relaxation, 0.25 eV is the correction for the cell's size, mostly for the ions' polarisation beyond it. The motion and its forces are only those within the cell. By the forces that set off that motion, the phonons' mean energy is 70 meV, and so the Huang–Rhys factor is 12. That makes the band 0.58 eV wide at half its height in the cold, and 0.62 eV at 300 K. The two states' parabolas cross 0.54 eV up, which is the classical barrier to capture without light. Any error in HSE06's gap passes into these energies.", "At a charge of +3, +1 and −1 at least one starting structure didn't settle, or rearranged the whole cell, and is left out. Where Cr has a partly filled d or f shell, its levels are less sure, since r²SCAN misplaces such a shell."]}, "run_times": {"this_property": ["Our DFT code, r²SCAN single point (30 atoms, 36 k-points): 14 s on 4 vCPUs (Intel Xeon).", "Our DFT code, HSE06 single point with band energies (30 atoms, 36 k-points, bands at 2 k-points): 3.5 min on 16 vCPUs (Intel Xeon).", "Our DFT code, r²SCAN single point with band energies (30 atoms, 54 k-points, bands at 4 k-points): 11 s on 4 vCPUs (Intel Xeon 6975P-C).", "Our DFT code, r²SCAN DFPT Γ-point phonons, permittivity and Born charges with their ground state (30 atoms, 36 k-points, further k-points of its own for the field's response): 2.0 min on 16 vCPUs (Intel Xeon).", "pydefect, finite-size charge corrections, 24 runs: 2 to 4 s each on 4 vCPUs (AMD EPYC), summing to 59 s.", "Its runs, timed or not, include those on the perfect crystal, and any on an element, but not those behind its hull of competing phases."]}}